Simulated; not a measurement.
{"formula": "Rb2HgNp3O12", "space_group": "C2/m", "property": "effective masses", "method": {"name": "r²SCAN without spin–orbit coupling or phonons, as the bare bands' conductivity masses, averaged over each edge's carriers at 300 K", "program": "The DFT code and BoltzTraP2 26.3.1"}, "notes": ["A carrier's mass is the harmonic mean over directions.", "The distance to the next band is the least at one k-point, among the states within 0.1 eV of the edge.", "A density-of-states mass is that of one band with both spins which would hold as many carriers.", "The moments are held in their order, which a real crystal may have lost at 300 K. Another order, even of nearly the same energy, can halve or double a heavy mass.", "Values are capped at 50 mₑ. A heavier mass is only rough, and the interpolation's noise can make it far too light.", "In reality an actinide's 5f bands are much changed by spin–orbit coupling and by correlation, which are left out, so the figures for any edge that is made of them are only a rough guide.", "Coordinates of k are in the reciprocal axes of the conventional cell.", "The remaining notes are on the crystal's structure and ground state.", "A partly filled 5f shell has several states in r²SCAN, and a calculation can end in one that is up to 0.1 eV per atom above the lowest, with another gap and another ranking of the magnetic orders. An order of the 5f electrons can distort a crystal far more here than it really does: in our tests it strained a cubic one by 3.5%.", "The ground state's moments on neptunium are the spins alone, without the orbital moments that spin–orbit coupling brings. The real moments on neptunium, and their order, may be quite different, or they may vanish.", "r²SCAN puts the filled 5f levels of neptunium too high and the empty ones too low, so the real gap may be much wider than r²SCAN's, as it was by 1.5 to 2 eV in our tests of three dioxides.", "With spin–orbit coupling a gap in r²SCAN is usually too narrow, so it needn't be nearer the real one than the gap without.", "r²SCAN can choose the wrong magnetic order, or give one to a crystal that really has none."], "caution": "Some of these results are doubtful; see the notes after them.", "values": {"electron_mass_mₑ": "over 50", "electron_masses_by_direction_mₑ": {"along b": 22, "along a": "over 50", "normal to the ab plane": "over 50"}, "electron_density_of_states_mass_mₑ": 21, "effective_density_of_conduction_states_at_300_K_per_cm3": 2.3e+21, "conduction_bottom_at": "Γ", "distance_to_the_next_conduction_band_of_its_spin_eV": 0.01, "distance_to_the_conduction_bottom_of_the_other_spin_eV": 0.01, "hole_mass_mₑ": "over 50", "hole_masses_by_direction_mₑ": {"at 7° from the normal to the ab plane": "over 50", "at 7° from a": "over 50", "along b": "over 50"}, "hole_density_of_states_mass_mₑ": 19, "effective_density_of_valence_states_at_300_K_per_cm3": 2.1e+21, "valence_top_at": "zone-boundary point k = (0, 0, 0.5)", "distance_to_the_next_valence_band_of_its_spin_eV": 0.42, "distance_to_the_valence_top_of_the_other_spin_eV": 0.37}, "structure": {"cell": {"a": 12.923, "b": 7.907, "c": 7.336, "beta": 120.52}, "sites": [["Rb", "4i", 0.358, 0, 0.5905], ["Hg", "2a", 0, 0, 0], ["Np", "2c", 0, 0, 0.5], ["Np", "4e", 0.25, 0.25, 0], ["O", "4i", 0.0755, 0, 0.3162], ["O", "4i", 0.2485, 0, 0.1035], ["O", "8j", 0.121, 0.188, 0.6802], ["O", "8j", 0.1315, 0.3063, 0.0502]], "relaxed_in": "r²SCAN", "starting_structure": "a calculated one from the Alexandria database"}, "ground_state": {"method": "r²SCAN", "program": "dft", "energy_above_hull_meV_per_atom": 32, "magnetic_order": "ferromagnetic", "kind_of_order_is_decided_in_this_method": false}, "notes_on_the_results": {"notes": ["Electrons, whose edge lies at Γ: 21.6 mₑ along b, 140 along a and 4400 normal to the ab plane, with a harmonic mean of 56. Their density-of-states mass, that of one band with both spins which would hold as many carriers as all their valleys do, is 20.6 mₑ. At the edge's own wavevector, the next band of its spin lies 0.08 eV higher. Among the states within 0.1 eV of the edge, that vertical distance falls to about 0.01 eV. The other spin's edge lies about 0.01 eV higher.", "Holes, whose edge lies at the zone-boundary point k = (0, 0, 0.5): 420 mₑ at 7° from the normal to the ab plane, 1600 at 7° from a and 1900 along b, with a harmonic mean of 850. Their density-of-states mass, that of one band with both spins which would hold as many carriers as all their valleys do, is 19.2 mₑ. At the edge's own wavevector, the next band of its spin lies 0.65 eV lower. Among the states within 0.1 eV of the edge, that vertical distance falls to about 0.42 eV. The other spin's edge lies about 0.37 eV lower.", "HSE06 puts the valence top at zone-boundary point k = (1, 0, −0.5), so the holes' masses may differ from these.", "The gap of these bands, 0.81 eV, is well under HSE06's, 2.70, so their edges may be other states than the real ones, or have other shapes.", "The remaining notes are on the crystal's structure and ground state.", "The crystal's relaxation moved far from the starting structure.", "The crystal's relaxation began in space group R-3m with 18 atoms in the primitive cell, and didn't keep that symmetry.", "The magnetic order is undecided, since the lowest states are too close to rank with confidence."], "on_the_method": {"known_error": "We have no test on magnets or on bands as narrow as its electrons' and holes', whose masses depend strongly on the functional, and whose real carriers often hop as small polarons."}}, "run_times": {"this_property": ["r²SCAN single point with band energies, 4 runs (18 atoms, 5×5×5 k-mesh, spin-polarised): from 30 s (bands at 68 k-points) to 98 s (bands at 320 k-points) on 16 vCPUs, summing to 4.8 min.", "BoltzTraP2, band interpolation and Boltzmann transport (18 atoms, 11 bands, 87 irreducible k-points): 5 s on 4 vCPUs (Intel Xeon).", "Together these used 77 vCPU-minutes."]}}